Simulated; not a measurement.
{"series": "Knocking Hf, kicked with any ligands of its own, off hydroxylated monoclinic HfO₂(-111), with 2.3 terminal OH and 2.3 bridging OH per nm², along the normal, after a modification (4 in the cell, or 3.1 per nm²)", "what_changes": "the modifier, and with it the site", "about": "These values are gathered from the members' own records, and the series may have further members that aren't given here. A pair of members is compared in the methods that have both. The methods disagree on it if two put it in opposite orders, each by more than any stated margin, and it's otherwise too close to tell if one is within that margin. Signs are counted likewise. A percentage is null where the mean size is within the margin. Agreement between methods doesn't show that they're right.", "quantities": [{"quantity": "the least kick that takes it off, in eV", "methods_and_checks": ["Molecular dynamics in r²SCAN in VASP, on few k-points, with each threshold found to within 3%. Where surfaces are compared, each has one site, chosen for its few bonds to the host, and beside a foreign atom if any is. It needn't be the easiest site. A group's atoms all get the same velocity, and the threshold for a recoil of just one of them could be quite different. A sample was searched again in other functionals. Three thresholds in r²SCAN were checked against electron-beam damage. A threshold's largest part is the energy to free an atom, which was checked by 24 elements' cohesive energies, without zero-point or spin–orbit terms. In r²SCAN those are a mean of 0.36 eV (6%) off, and the differences between elements 0.51 eV (25%), of which 94% have the right sign. The three thresholds meet the marks that were set beforehand, and those differences miss theirs, of 20%. Neither check has a surface of this sort, so it's unchecked."], "members": [{"member": "OH replaced by Cl: Hf from atom 107, with 7 bonds to Cl and O", "note": "HfCl₂O leaves. Its own record lists doubts.", "r²SCAN": 19.8}, {"member": "OH replaced by F: HfF from atom 107, with 6 bonds to F and O", "note": "HfF₂O leaves. Its own record lists doubts.", "r²SCAN": 22.0}, {"member": "added HCl: HfCl from atom 100, with 5 bonds to O", "note": "HfCl₂O leaves. After a weaker kick it comes back while moving fast sideways, and might then bounce off. Its own record lists doubts.", "r²SCAN": 23.0}]}, {"quantity": "the frozen removal energy, in eV", "methods_and_checks": ["In VASP, on few k-points. The energy to take the kicked atoms far away with every atom frozen, theirs and the slab's, as single points on the r²SCAN structure. The slab and the free atoms are each neutral, and each the lowest that a few starting spins led to. The other methods start from r²SCAN's electronic states, and only rVV10 has long-range dispersion. Nothing relaxes, so it's more than a desorption energy. It can't be measured."], "members": [{"member": "OH replaced by Cl: Hf from atom 107, with 7 bonds to Cl and O", "note": "Its own record lists doubts.", "r²SCAN": 24.49, "r²SCAN+rVV10": 24.83, "PBEsol": 24.43, "RPBE": 22.02, "HSE06": 24.66}, {"member": "OH replaced by F: HfF from atom 107, with 6 bonds to F and O", "note": "Its own record lists doubts.", "r²SCAN": 20.57, "r²SCAN+rVV10": 20.93, "PBEsol": 20.24, "RPBE": 18.09, "HSE06": 20.63}, {"member": "added HCl: HfCl from atom 100, with 5 bonds to O", "note": "Its own record lists doubts.", "r²SCAN": 20.73, "r²SCAN+rVV10": 21.22, "PBEsol": 20.64, "RPBE": 18.16, "HSE06": 20.64}], "agreement": {"margin": 0.1, "all methods": {"on_each_member's_sign": {"agree": 3, "disagree": 0}, "on_each_pair's_order": {"agree": 2, "disagree": 0, "too_close_to_tell": 1}}, "r²SCAN+rVV10 against r²SCAN": {"on_each_member's_sign": {"agree": 3, "disagree": 0}, "on_each_pair's_order": {"agree": 3, "disagree": 0}, "mean_difference": 0.397, "mean_absolute_difference_as_percent_of_the_mean_size": 1.8, "mean_absolute_difference_in_changes_between_members_as_percent_of_their_mean_size": 3.8}, "PBEsol against r²SCAN": {"on_each_member's_sign": {"agree": 3, "disagree": 0}, "on_each_pair's_order": {"agree": 3, "disagree": 0}, "mean_difference": -0.16, "mean_absolute_difference_as_percent_of_the_mean_size": 0.7, "mean_absolute_difference_in_changes_between_members_as_percent_of_their_mean_size": 6.9}, "RPBE against r²SCAN": {"on_each_member's_sign": {"agree": 3, "disagree": 0}, "on_each_pair's_order": {"agree": 2, "disagree": 0, "too_close_to_tell": 1}, "mean_difference": -2.51, "mean_absolute_difference_as_percent_of_the_mean_size": 11.4, "mean_absolute_difference_in_changes_between_members_as_percent_of_their_mean_size": 2.6}, "HSE06 against r²SCAN": {"on_each_member's_sign": {"agree": 3, "disagree": 0}, "on_each_pair's_order": {"agree": 2, "disagree": 0, "too_close_to_tell": 1}, "mean_difference": 0.0467, "mean_absolute_difference_as_percent_of_the_mean_size": 0.5, "mean_absolute_difference_in_changes_between_members_as_percent_of_their_mean_size": 6.6}}}]}